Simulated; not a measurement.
{"conductor": "NiSi (MnP type)", "space_group": "Pnma", "boundary": "(101) twin boundary", "disorientation_deg": 85, "guest": "P in place of Si", "series": ["The resistance that guests add to the (101) twin boundary of NiSi (MnP type)", "The resistance that P adds to conductors' grain boundaries"], "method": "Landauer transmission at zero bias between two semi-infinite perfect crystals, from plane-wave PAW DFT in our DFT code, in r²SCAN, PBEsol and LAK (the meta-GGA of Lebeda, Aschebrock and Kümmel), all on one structure. The junction's potential comes from a slab of 212 atoms, with about 15 Å or more of each crystal, k-points that span 38 Å or more, a Gaussian smearing of 0.1 eV and no search for lower electronic states. Each crystal's potential comes from a bulk run of its own. The plane waves fade out smoothly around 480 eV in r²SCAN, 360 eV in PBEsol and 570 eV in LAK. The conductance per area, G, is averaged over the electrons' energies at 300 K, with the atoms at rest, and is summed over 500 inequivalent k-points in r²SCAN, which the program refined. With G₁ and G₂ the perfect crystals' ballistic conductances, the specific resistance is 1/G − (1/G₁ + 1/G₂)/2, a formula that takes the arriving electrons' directions to be randomised. 1 fΩ m² is 10⁻¹⁵ Ω m². Those sizes and methods are of the cell with 1.98 guests per nm². The clean boundary has the same cutoffs, in its own repeat.", "structure_found_by": "The clean boundary is flat, ordered and at 0 K. 978 trials on interatomic potentials, ranked by the learned potential PET-MAD, proposed its forms, at the crystal's own composition. r²SCAN relaxed the best in a periodic bicrystal, whose boundaries are about 13 Å apart, and this is the lowest that ended soundly, or the simplest that ties with it. It was then set between two perfect crystals at r²SCAN's lattice, which were held at the offset of that bicrystal's grains, and r²SCAN relaxed the 20 Å between them again, in a slab with about 7 Å or more of each. At 0.99 guests per nm², a learned potential proposed the guest's sites, r²SCAN relaxed 7 of them, and the lowest sound one was taken. Each denser cell starts from that site in a smaller repeat, with no new search, so it needn't be the lowest form at its coverage, and whether it would form wasn't calculated. Every cell was relaxed as a bicrystal with guests at one of its two boundaries, whose grains could part and slide, and then between perfect crystals as the clean one was. The guests are an ordered array, and not a random one. The dilute guest had no moment over 0.1 μB, so no cell has spin.", "tests": "On 15 ordered grain boundaries in 11 conductors, 25 Å of each crystal in the slab changed the resistance by at most 0.5%. Relaxing a region about 10 Å thicker around each of those boundaries changed its resistance by at most 2%. As a second code, SIESTA with TBtrans repeated 200 of our smaller ordered boundaries in PBEsol, on the same structures and by the same formula. Of those, 95 had a guest, and 183 were drawn at random. It gave no result on 2 more. Our DFT code's whole resistance differed from SIESTA's by a median 1.3%, and by at most 20%. In seven null tests, in which the guest was the host's own atom in a shaken supercell, the resistance came within 1.5% of the clean boundary's, and our margin for a real change is twice that. Without the refined run, what the guests add in the main method moved by a median 0.2% of the clean boundary's resistance, and by at most 3%, in 51 cells of 19 cases. A null test at copper's coherent twin was then 3.6% off, so without that run the margin is 7% at a boundary that reflects under a tenth.", "lab_check": "We found no usable measurement of what a known amount of an impurity adds to a boundary's resistance. On elemental metals' clean boundaries this method missed its lab check, as in earlier studies, since real polycrystals resisted up to several times as much.", "doubts": ["Some of these results are doubtful; see the notes after them."], "the_dilute_site": {"about": "In r²SCAN, PBEsol and RPBE, on r²SCAN's structures, scaled to each method's lattice, at a fixed length and at 0 K. A negative energy favours the boundary over the guest's lowest such site in the bulk. In 20 tests, twice the area moved such an energy by about 0.04 eV on average (3 to 6% of the mean size), and by 0.2 eV at most. The lab check above isn't of these energies.", "sort": "in place of Si", "distance_from_the_boundary's_plane_A": 3.33, "segregation_energy_eV": {"r²SCAN": -0.2, "PBEsol": -0.21, "RPBE": -0.19}}, "by_coverage": [{"guests_per_nm2": 0.99, "guests'_spacing_along_their_rows_and_between_those_A": [10.1, 10.0], "doubts": ["Some of these results are doubtful; see the notes after them."], "results": {"r²SCAN": {"specific_resistance_fOhm_m2": 1.65, "conductance_per_fOhm_m2": 0.3078, "perfect_crystal's_ballistic_conductance_per_fOhm_m2": 0.624, "percent_of_channels_reflected": 50.7, "program's_estimate_of_the_k_sum's_error_in_the_conductance_percent": 0.8}, "PBEsol": {"specific_resistance_fOhm_m2": 1.58, "conductance_per_fOhm_m2": 0.3163, "perfect_crystal's_ballistic_conductance_per_fOhm_m2": 0.632, "percent_of_channels_reflected": 50.0, "program's_estimate_of_the_k_sum's_error_in_the_conductance_percent": 0.9}, "LAK": {"specific_resistance_fOhm_m2": 1.72, "conductance_per_fOhm_m2": 0.2997, "perfect_crystal's_ballistic_conductance_per_fOhm_m2": 0.618, "percent_of_channels_reflected": 51.5, "program's_estimate_of_the_k_sum's_error_in_the_conductance_percent": 0.8}}, "clean_boundary's_specific_resistance_fOhm_m2": {"r²SCAN": 1.67, "PBEsol": 1.61, "LAK": 1.75}, "added_resistance_fOhm_m2": {"r²SCAN": -0.03, "PBEsol": -0.03, "LAK": -0.03}, "added_as_percent_of_the_clean": {"r²SCAN": -2, "PBEsol": -2, "LAK": -2}, "agreement": "The change is within our margin of 3% in every method.", "in_r²SCAN": {"guest's_neighbours_within_1.25_times_its_shortest_bonds_A": {"Ni": [2.18, 2.21, 2.21, 2.31, 2.35, 2.35], "Si": [2.66, 2.66]}, "widening_over_the_clean_boundary_A": 0.0, "grains'_slide_from_the_start_A": 0.01, "largest_change_in_a_distance_under_3.5_A_from_the_start_A": 0.01, "guest's_Bader_charge_e": -0.36}, "notes_on_the_results": {"doubts": ["In r²SCAN and PBEsol and LAK this cell or the clean one lacks the second, refined self-consistent run, so their difference is less sure."]}}, {"guests_per_nm2": 1.98, "guests'_spacing_along_their_rows_and_between_those_A": [6.7, 7.6], "doubts": ["Some of these results are doubtful; see the notes after them."], "results": {"r²SCAN": {"specific_resistance_fOhm_m2": 1.6, "conductance_per_fOhm_m2": 0.3121, "perfect_crystal's_ballistic_conductance_per_fOhm_m2": 0.625, "percent_of_channels_reflected": 50.1, "program's_estimate_of_the_k_sum's_error_in_the_conductance_percent": 0.6}, "PBEsol": {"specific_resistance_fOhm_m2": 1.54, "conductance_per_fOhm_m2": 0.32, "perfect_crystal's_ballistic_conductance_per_fOhm_m2": 0.633, "percent_of_channels_reflected": 49.4, "program's_estimate_of_the_k_sum's_error_in_the_conductance_percent": 0.7}, "LAK": {"specific_resistance_fOhm_m2": 1.67, "conductance_per_fOhm_m2": 0.3046, "perfect_crystal's_ballistic_conductance_per_fOhm_m2": 0.619, "percent_of_channels_reflected": 50.8, "program's_estimate_of_the_k_sum's_error_in_the_conductance_percent": 0.6}}, "clean_boundary's_specific_resistance_fOhm_m2": {"r²SCAN": 1.67, "PBEsol": 1.61, "LAK": 1.75}, "added_resistance_fOhm_m2": {"r²SCAN": -0.07, "PBEsol": -0.06, "LAK": -0.09}, "added_as_percent_of_the_clean": {"r²SCAN": -4, "PBEsol": -4, "LAK": -5}, "agreement": "All 3 methods with a value have it lower the resistance, by 4% to 5%.", "in_r²SCAN": {"guest's_neighbours_within_1.25_times_its_shortest_bonds_A": {"Ni": [2.18, 2.21, 2.21, 2.31, 2.35, 2.35], "Si": [2.66, 2.66]}, "widening_over_the_clean_boundary_A": -0.01, "grains'_slide_from_the_start_A": 0.01, "largest_change_in_a_distance_under_3.5_A_from_the_start_A": 0.06, "guest's_Bader_charge_e": -0.36}, "notes_on_the_results": {"doubts": ["In r²SCAN and PBEsol and LAK this cell or the clean one lacks the second, refined self-consistent run, so their difference is less sure."]}}], "the_boundary": {"about": "In r²SCAN, for the clean boundary in the periodic bicrystal. A bond joins unlike atoms within 2.94 Å. An atom is disturbed if its neighbours lie, as a root mean square, over a tenth of the shortest bond from their places in either grain.", "lattice_constants_A": [5.111, 3.345, 5.569], "energy_J_m2": 0.573, "excess_volume_A3_per_A2": 0.15, "repeat's_area_A2": 50.6, "the_boundary's_plane_is": "a glide plane", "disturbed_atoms_per_nm2": 39.6, "net_bonds_missing_per_nm2": 7.9, "shortest_distances_A": {"bicrystal": {"Ni–Ni": 2.54, "Ni–Si": 2.23, "Si–Si": 2.62}, "bulk": {"Ni–Ni": 2.64, "Ni–Si": 2.26, "Si–Si": 2.65}}}, "structure_at_1.98_guests_per_nm2": {"guest's_place_among_the_atoms_between_counted_from_0": 28, "repeat_in_the_plane_A": [[6.6893, 0.0, 0.0], [0.0, 7.5588, 0.0]], "lower_crystal": {"fills_the_heights_below_A": 3.575, "vectors_A": [[3.3447, 0.0, 0.0], [0.0, 7.5588, 0.0], [0.0, -3.4559, 3.7655]], "atoms_A": [["Ni", 5.854, 4.364, 5.524], ["Ni", 7.526, 0.638, 5.467], ["Ni", 7.526, -0.589, 7.809], ["Ni", 5.854, 3.137, 7.867], ["Si", 5.854, 1.288, 3.889], ["Si", 7.526, 2.847, 6.308], ["Si", 7.526, 2.487, 9.445], ["Si", 5.854, 0.927, 7.026]]}, "atoms_between_A": [["Si", 5.853, 1.288, 3.89], ["Si", 2.51, 1.288, 3.89], ["Ni", 0.837, 2.864, 4.052], ["Ni", 4.181, 2.865, 4.052], ["Ni", 5.853, 6.596, 4.103], ["Ni", 2.51, 6.596, 4.103], ["Ni", 0.837, 0.64, 5.483], ["Ni", 4.181, 0.633, 5.483], ["Ni", 5.853, 4.358, 5.522], ["Ni", 2.51, 4.358, 5.522], ["Si", 0.837, 5.945, 5.671], ["Si", 4.181, 5.937, 5.675], ["Si", 0.837, 2.852, 6.32], ["Si", 4.181, 2.839, 6.319], ["Si", 5.858, 0.923, 7.049], ["Si", 2.504, 0.923, 7.049], ["Si", 5.867, 5.379, 7.625], ["Si", 2.495, 5.379, 7.624], ["Ni", 4.181, 6.957, 7.82], ["Ni", 0.837, 6.969, 7.832], ["Ni", 5.85, 3.125, 7.891], ["Ni", 2.512, 3.125, 7.891], ["Ni", 0.836, 4.76, 9.19], ["Ni", 4.181, 4.763, 9.211], ["Ni", 5.827, 0.908, 9.323], ["Ni", 2.535, 0.908, 9.323], ["Si", 0.836, 2.45, 9.456], ["Si", 4.181, 2.517, 9.517], ["P", 4.181, 6.933, 10.002], ["Si", 0.836, 6.971, 10.138], ["Si", 5.871, 5.014, 10.75], ["Si", 2.491, 5.014, 10.75], ["Ni", 0.836, 3.509, 11.426], ["Si", 5.842, 1.966, 11.517], ["Si", 2.52, 1.966, 11.517], ["Ni", 4.181, 3.583, 11.574], ["Ni", 2.676, 7.189, 11.602], ["Ni", 5.686, 7.189, 11.602], ["Ni", 2.232, 4.948, 12.983], ["Ni", 6.129, 4.948, 12.983], ["Si", 0.836, 6.882, 12.981], ["Si", 4.181, 6.151, 13.146], ["Si", 4.18, 2.393, 13.543], ["Si", 0.836, 3.079, 13.633], ["Ni", 6.118, 1.154, 13.66], ["Ni", 2.243, 1.154, 13.66], ["Ni", 5.724, 3.406, 15.02], ["Ni", 2.637, 3.406, 15.02], ["Ni", 4.18, 7.33, 15.098], ["Si", 2.511, 5.724, 15.154], ["Si", 5.85, 5.724, 15.154], ["Ni", 0.836, 7.283, 15.21], ["Si", 2.503, 1.239, 15.903], ["Si", 5.857, 1.239, 15.903], ["Si", 0.836, 3.173, 16.514], ["Si", 4.18, 3.14, 16.636], ["Si", 4.18, 6.244, 17.15], ["Si", 0.836, 6.245, 17.195], ["Ni", 2.503, 4.679, 17.34], ["Ni", 5.858, 4.679, 17.34], ["Ni", 4.18, 0.937, 17.458], ["Ni", 0.836, 0.971, 17.461], ["Ni", 2.511, 6.894, 18.771], ["Ni", 5.849, 6.894, 18.771], ["Ni", 0.836, 3.176, 18.823], ["Ni", 4.18, 3.175, 18.865], ["Si", 2.506, 1.594, 19.009], ["Si", 5.854, 1.594, 19.009], ["Si", 2.505, 4.691, 19.606], ["Si", 5.855, 4.69, 19.606], ["Si", 0.836, 6.618, 20.333], ["Si", 4.18, 6.613, 20.335], ["Si", 0.835, 2.153, 20.971], ["Si", 4.18, 2.146, 20.984], ["Ni", 5.853, 0.568, 21.128], ["Ni", 2.507, 0.568, 21.129], ["Ni", 0.835, 4.405, 21.174], ["Ni", 4.18, 4.403, 21.177], ["Ni", 5.853, 2.802, 22.55], ["Ni", 2.507, 2.802, 22.55], ["Ni", 0.835, 6.63, 22.601], ["Ni", 4.18, 6.63, 22.6], ["Si", 5.852, 5.054, 22.762], ["Si", 2.508, 5.054, 22.762]], "upper_crystal": {"fills_the_heights_above_A": 23.078, "vectors_A": [[-3.3447, 0.0, 0.0], [0.0, -7.5588, 0.0], [0.0, 3.4559, 3.7655]], "atoms_A": [["Ni", 7.525, 3.177, 18.843], ["Ni", 5.852, 6.903, 18.785], ["Ni", 5.852, 8.13, 21.128], ["Ni", 7.525, 4.404, 21.186], ["Si", 7.525, 6.253, 17.207], ["Si", 5.852, 4.694, 19.626], ["Si", 5.852, 5.054, 22.764], ["Si", 7.525, 6.613, 20.345]]}}, "notes_on_the_results": {"doubts": ["Few or none of the search's random starts led straight to this form, so a lower one may well exist."]}, "run_times": ["r²SCAN relaxation between two leads, in our DFT code (148 atoms): 13 s on one H200.", "r²SCAN relaxation of a bicrystal and its third vector, in our DFT code, 4 runs (112 to 224 atoms): 32 to 412 s each on 32 vCPUs (AMD EPYC, AMD EPYC 9755, Intel Xeon).", "r²SCAN relaxation between two leads, in our DFT code, 2 runs (148 to 296 atoms): 346 to 977 s each on 32 vCPUs (AMD EPYC 9755, Intel Xeon).", "r²SCAN transmission in our DFT code (424 atoms): 682 s on one H100.", "PBEsol transmission in our DFT code (424 atoms): 492 s on one H100.", "LAK transmission in our DFT code (424 atoms): 1,536 s on one H100.", "r²SCAN transmission in our DFT code, 2 runs (212 atoms): 3,014 to 5,153 s each on 32 vCPUs (AMD EPYC 9755, Intel Xeon).", "PBEsol transmission in our DFT code, 2 runs (212 atoms): 2,477 to 3,132 s each on 32 vCPUs (AMD EPYC 9755, Intel Xeon).", "LAK transmission in our DFT code, 2 runs (212 atoms): 4,368 to 16,928 s each on 32 vCPUs (AMD EPYC 9755, Intel Xeon)."]}